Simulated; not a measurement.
{"formula": "Ca2MnTcN4", "space_group": "Pmmn", "property": "magnetic ground state among collinear orders", "method": {"name": "r²SCAN", "program": "dft", "known_error": "On insulators without a U in our tests, it told rightly whether a magnet has a net moment or is an antiferromagnet in 124 of 135, missed measured ordered moments by 0.4 μB on average, and gave an order to 9 of 22 that really have none. Its competing phases and elements may have used any of our builds. Put on one zero, their energies agreed within 0.13 meV per atom in nine of ten, but about one magnetic run in fifty ended in another state."}, "notes": ["The moments are spins alone, and a site's is that within a sphere whose radius is about 0.4 of its atom's shortest bond.", "A label such as N1 counts that element's sites, in the structure's order."], "caution": "Some of these results are doubtful; see the notes after them.", "structure": {"origin_choice": 2, "cell": {"a": 5.629, "b": 6.861, "c": 5.809}, "sites": [["Ca", "4e", 0.25, 0.4977, 0.2195], ["Mn", "2a", 0.25, 0.25, 0.7709], ["Tc", "2b", 0.25, 0.75, 0.7764], ["N", "4e", 0.25, -0.0175, 0.6274], ["N", "4f", -0.0047, 0.25, 1.0022]], "relaxed_in": "r²SCAN", "starting_structure": "a calculated one from the Alexandria database"}, "values": {"magnetic_order": "antiferromagnetic", "kind_of_order_is_decided_in_this_method": true, "net_moment_μB_per_formula_unit": 0.0, "site_moments_μB": {"Mn": [3.33, -3.33], "Tc": [0.32, -0.32], "N1": [0.09, -0.09], "N2": [0.08, -0.08]}, "list_of_orders": [{"order": "the ground state's order (spins opposed in all of the Mn–Mn pairs at 5.20 Å, all at 5.45 Å and none at 5.80 Å)", "energy_meV_per_magnetic_atom": -94}, {"order": "spins opposed in half of the Mn–Mn pairs at 5.20 Å, half at 5.45 Å and none at 5.80 Å", "energy_meV_per_magnetic_atom": -71}, {"order": "spins opposed in all of the Mn–Mn pairs at 5.20 Å, none at 5.45 Å and all at 5.80 Å", "energy_meV_per_magnetic_atom": -61}, {"order": "spins opposed in half of the Mn–Mn pairs at 5.20 Å, half at 5.45 Å and all at 5.80 Å", "energy_meV_per_magnetic_atom": -55}, {"order": "parallel spins", "energy_meV_per_magnetic_atom": 0}]}, "ground_state": {"method": "r²SCAN", "program": "dft", "energy_above_hull_meV_per_atom": 29}, "notes_on_the_results": {"notes": ["By their coarse meshes of k-points, the list's energies can be several meV off.", "Spins are opposed in all of the Mn–Mn pairs at 5.17 Å and in all at 5.44 Å. The spins form alternating (010) layers, 3.4 Å apart. The pairs that N bridges at over 140° are Mn–N–Tc at 3.85 Å (180°), all opposed.", "This is the lowest state found from ten collinear starts. The list's distances and energies, per Mn, are from rougher runs with fewer k-points, on the structure relaxed from parallel spins. With the two compared states relaxed and with the full k-points, this state lies 103 meV per Mn below parallel spins. The list leaves out further states, from −13.5 up.", "Calculated moments can open a gap as narrow as this crystal's in one that is really a metal, as r²SCAN's do in TaSe₂, though a real gap may also be wider."]}}